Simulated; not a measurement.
{"formula": "Hf2NbFe8Al", "space_group": "R3m", "property": "magnetic ground state among collinear orders", "method": {"name": "r²SCAN", "program": "dft", "known_error": "On metals of V to Ni other than oxides and halides in our tests, it told rightly whether a magnet has a net moment or is an antiferromagnet in 82 of 96, made strong magnets' net moments 14% too large on average, and gave moments to 13 of 22 that have no magnetic order. Its competing phases and elements may have used any of our builds. Put on one zero, their energies agreed within 0.13 meV per atom in nine of ten, but about one magnetic run in fifty ended in another state."}, "notes": ["The moments are spins alone, and a site's is that within a sphere whose radius is about 0.4 of its atom's shortest bond.", "A label such as Hf1 counts that element's sites, in the structure's order.", "The values with spin–orbit coupling rest on a further run, with no atom moved and the spins started along c. All the others leave it out.", "Moments that are too large can reverse the polarisation's sign, as they do in iron.", "r²SCAN puts the magnetic metals Cr, Fe and Co too low in energy beside many of their compounds, so one that has been made can seem unstable, most of all where that element is among its competing phases.", "In our tests r²SCAN made most magnetic metals' net moments too large, a few by over half. A weak moment can be several times too large, and even a large one may not be real."], "caution": "Some of these results are doubtful; see the notes after them.", "structure": {"cell": {"a": 4.887, "c": 23.946}, "sites": [["Hf", "3a", 0, 0, 0], ["Hf", "3a", 0, 0, 0.1279], ["Nb", "3a", 0, 0, 0.5063], ["Fe", "3a", 0, 0, 0.3143], ["Fe", "3a", 0, 0, 0.815], ["Fe", "9b", 0.167, 0.833, 0.3979], ["Fe", "9b", 0.1672, 0.8328, 0.8985], ["Al", "3a", 0, 0, 0.6279]], "relaxed_in": "r²SCAN", "starting_structure": "a calculated one, made by putting other elements into a structure from the Materials Project or the Crystallography Open Database and relaxing it with the learned potential PET-OMat"}, "values": {"magnetic_order": "ferrimagnetic", "kind_of_order_is_decided_in_this_method": true, "net_moment_μB_per_formula_unit": 15.11, "magnetisation_T": 1.07, "site_moments_μB": {"Hf1": -0.54, "Hf2": -0.48, "Nb": -0.84, "Fe1": 2.38, "Fe2": 2.47, "Fe3": 2.41, "Fe4": 2.35, "Al": -0.12}, "spin_polarisation_at_fermi_level_percent": -3, "with_spin_orbit": {"sizes_of_spin_moments_μB": {"Hf": 0.51, "Nb": 0.85, "Fe": {"from": 2.33, "to": 2.46}}, "net_spin_moment_μB_per_formula_unit": 14.95}, "without_it_on_the_same_k_points": {"sizes_of_spin_moments_μB": {"Hf": 0.51, "Nb": 0.85, "Fe": {"from": 2.33, "to": 2.46}}, "net_spin_moment_μB_per_formula_unit": 14.94}, "list_of_orders": [{"order": "parallel spins on Fe1, Fe2, Fe3 and Fe4 with Hf1 and Nb opposed", "energy_meV_per_magnetic_atom": 0}, {"order": "spins opposed in all of the Fe1–Fe4 pairs at 2.43 Å, none of the Fe2–Fe4 pairs at 2.45 Å, none of the Fe1–Fe3 pairs at 2.45 Å and none of the Fe2–Fe3 pairs at 2.45 Å", "energy_meV_per_magnetic_atom": 47}, {"order": "spins opposed in none of the Fe1–Fe4 pairs at 2.43 Å, all of the Fe2–Fe4 pairs at 2.45 Å, none of the Fe1–Fe3 pairs at 2.45 Å and none of the Fe2–Fe3 pairs at 2.45 Å", "energy_meV_per_magnetic_atom": 66}]}, "ground_state": {"method": "r²SCAN", "program": "dft", "energy_above_hull_meV_per_atom": 31}, "notes_on_the_results": {"notes": ["By their coarse meshes of k-points, the list's energies can be several meV off.", "The polarisation is averaged over about 0.1 eV, and is negative since it favours the minority spin.", "This is the lowest state found from 27 collinear starts. The list's distances and energies, per Fe, are from rougher runs with fewer k-points, on the structure relaxed from parallel spins. With the two compared states relaxed and with the full k-points, the best other state of short period whose large spins aren't parallel (spins opposed in all of the Fe1–Fe4 pairs at 2.43 Å, all of Fe2–Fe4 at 2.45 Å, none of Fe1–Fe3 at 2.45 Å and none of Fe2–Fe3 at 2.45 Å) lies 83 meV per Fe higher. An order that turns over less often, as with two layers up and two down, or unevenly, as with one spin in four, lies closer to parallel spins, at +42 meV per Fe with the full k-points, but isn't counted as the best other state. At least one more order whose period is longer than the shortest in its direction lies closer too, and isn't counted either. The list leaves out further states, from +69 up."]}}